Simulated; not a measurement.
{"formula": "AgHg2I", "space_group": "R3m", "property": "spin–orbit splittings at the band edges", "method": {"name": "r²SCAN with spin–orbit coupling", "program": "dft", "known_error": "In our tests on 11 semiconductors with no atom heavier than tellurium, r²SCAN's split-off energies were typically 5% under the measured ones (in Carrier and Wei, arXiv:cond-mat/0403409), while its gaps are usually too narrow, and its spin splittings have had only one test against measurement (Sakano et al., arXiv:1205.3005)."}, "notes": ["The bands, and so the gap, were made self-consistent with spin–orbit coupling, with no atom moved.", "Coordinates of k are in the reciprocal axes of the conventional cell.", "The remaining notes are on the crystal's structure and ground state.", "The ground state's two gaps alone don't show whether spin–orbit coupling has inverted the bands.", "r²SCAN+rVV10 puts Cu's and Ag's filled d levels too high, so such a compound's gap is typically 0.6 to 1.1 eV too narrow, and can close.", "With spin–orbit coupling a gap in r²SCAN+rVV10 is usually too narrow, unless the bands are inverted, so it needn't be nearer the real one than the gap without."], "caution": "Some of these results are doubtful; see the notes after them.", "values": {"r²SCAN_gap_without_the_coupling_eV": 0.55, "r²SCAN_gap_with_the_coupling_eV": 0.35, "valence_top_at": "Γ", "conduction_bottom_at": "near k = (0.32, 0.32, 0)", "valence_spin_splitting_meV": 0, "valence_spin_splitting_coefficient_α_eV_Å": "under 0.05", "conduction_spin_splitting_meV": 190}, "structure": {"cell": {"a": 4.897, "c": 19.727}, "sites": [["Ag", "3a", 0, 0, 0], ["Hg", "3a", 0, 0, 0.143], ["Hg", "3a", 0, 0, 0.8538], ["I", "3a", 0, 0, 0.6564]], "relaxed_in": "r²SCAN+rVV10", "starting_structure": "a calculated one from the Alexandria database"}, "ground_state": {"method": "r²SCAN+rVV10", "program": "dft", "energy_above_hull_meV_per_atom": 120, "magnetic_order": "none"}, "notes_on_the_results": {"notes": ["In so narrow a gap the coupling may have inverted the bands, which this calculation doesn't check.", "Without the coupling, neither edge is a threefold level that lies clear of the other bands, so no split-off energy is given.", "Spins at the valence edge: the band's two branches lie within 1 meV of each other. Near Γ they have no splitting that is linear in k, or one with a coefficient under 0.05 eV Å. The fit gives about 0.010, which is too small to be resolved here.", "Spins at the conduction edge: the band's two branches lie 190 meV apart. The edge is a valley away from the k-points at which time reversal makes them meet, so it has no linear coefficient.", "The remaining notes are on the crystal's structure and ground state.", "Another structure of this formula, one from Alexandria in space group Cm, lies 52 meV per atom below the crystal."]}, "run_times": {"this_property": ["r²SCAN single point, 2 runs (4 atoms): 8 s (108 k-points) and 15 s (320 k-points) on 4 vCPUs (Intel Xeon).", "r²SCAN single point with band energies, 2 runs (4 atoms, 196 k-points): 9 s (bands at 11 k-points) and 14 s (bands at 98 k-points) on 4 vCPUs (Intel Xeon).", "r²SCAN+SOC single point with band energies (4 atoms, 108 k-points, with a search for the band edges over many further k-points): 11 s on 16 vCPUs (Intel Xeon).", "Together these used 6.0 vCPU-minutes."]}}